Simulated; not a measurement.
{"formula": "YAgS2", "space_group": "P3m1", "property": "electronic permittivity and Born charges", "method": {"name": "HSE06 perturbation theory, with the ions held, on the structure from r²SCAN", "program": "dft", "known_error": "In our tests of HSE06 on 19 crystals without moments, the electronic permittivity was typically 2% from the measured one, and at worst 35% too low."}, "notes": ["The indices and the reflectance, at normal incidence, hold well below the gap and above the vibrations, and the polarisability is by Clausius and Mossotti's relation. A single permittivity is a mean over directions, and the single index and the reflectance follow from the mean electronic permittivity. The principal indices are listed lowest first, and the birefringence is their spread.", "Tensors have x along a and y in the plane of a and b, and a Born tensor is that of the atom at its site's listed position, with a row for each direction of the field. An element's sites are numbered in the structure's order.", "The structure's stability wasn't tested in HSE06.", "The remaining notes are on the crystal's structure and ground state.", "r²SCAN puts Cu's and Ag's filled d levels too high, so such a compound's gap is typically 0.6 to 1.1 eV too narrow, and can close."], "caution": "The crystal's structure or ground state is in some doubt; see the notes after the results.", "structure": {"cell": {"a": 4.033, "c": 6.634}, "sites": [["Ag", "1a", 0, 0, 0], ["Y", "1b", "1/3", "2/3", 0.4217], ["S", "1a", 0, 0, 0.6283], ["S", "1c", "2/3", "1/3", 0.1869]], "relaxed_in": "r²SCAN", "starting_structure": "a calculated one from the Open Quantum Materials Database"}, "values": {"electronic_permittivity": 5.76, "refractive_index": 2.4, "principal_refractive_indices": [2.391, 2.406, 2.406], "birefringence": 0.015, "reflectance_below_the_gap": 0.17, "electronic_polarisability_Å3_per_formula_unit": 13.7, "electronic_permittivity_tensor": [[5.79, 0, 0], [0, 5.79, 0], [0, 0, 5.71]], "born_charges_e": [{"site": "Ag", "mean": 1.06, "tensor": [[1.03, 0, 0], [0, 1.03, 0], [0, 0, 1.12]]}, {"site": "Y", "mean": 3.74, "tensor": [[4.22, 0, 0], [0, 4.22, 0], [0, 0, 2.78]]}, {"site": "S1", "mean": -2.32, "tensor": [[-2.44, 0, 0], [0, -2.44, 0], [0, 0, -2.07]]}, {"site": "S2", "mean": -2.48, "tensor": [[-2.8, 0, 0], [0, -2.8, 0], [0, 0, -1.83]]}]}, "ground_state": {"method": "r²SCAN", "program": "dft", "energy_above_hull_meV_per_atom": 8, "magnetic_order": "none"}, "notes_on_the_results": {"notes": ["The remaining notes are on the crystal's structure and ground state.", "The crystal lies 8 meV per atom above another structure of this formula, one built by analogy with a form of YCuS₂, in space group Pnma."]}, "run_times": {"this_property": ["HSE06 single point (4 atoms, 75 k-points): 6 s on 16 vCPUs (Intel Xeon).", "HSE06 DFPT permittivity and Born charges with their ground state (4 atoms, 75 k-points, 144-point k-mesh for the field's response in a reduced basis, 600-point k-mesh for the sum of the electric susceptibility, 18-point k-mesh for the exact exchange in that response): 3.0 min on 16 vCPUs (AMD EPYC).", "Together these used 50 vCPU-minutes."]}}